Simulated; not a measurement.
{"formula": "BiCu2GaSe4", "space_group": "I-42m", "property": "Bader charges", "method": {"name": "r²SCAN+rVV10, with Bader's analysis of the density", "program": "our DFT code", "known_error": "In our tests on over 100 crystals, our DFT code's and VASP's mean charges of an element differed by 0.01 e in the median, and by about 0.3 e at most, in perchlorates, where our DFT code's match a calculation with all the electrons."}, "notes": ["A Bader charge is not an oxidation state: in a salt it's usually smaller, and in an alloy it also counts how the atoms share the space.", "Our own script averages the atoms' charges, and gives any maximum of the density on a bond between two like atoms of a non-metal or metalloid to those atoms.", "The values leave out spin–orbit coupling.", "The remaining notes are on the crystal's structure and ground state.", "The ground state's two gaps alone don't show whether spin–orbit coupling has inverted the bands.", "r²SCAN+rVV10 puts Cu's and Ag's filled d levels too high, so such a compound's gap is typically 0.6 to 1.1 eV too narrow, and can close.", "With spin–orbit coupling a gap in r²SCAN+rVV10 is usually too narrow, unless the bands are inverted, so it needn't be nearer the real one than the gap without."], "structure": {"cell": {"a": 5.908, "c": 11.109}, "sites": [["Bi", "2a", 0, 0, 0], ["Cu", "4d", 0, 0.5, 0.25], ["Ga", "2b", 0, 0, 0.5], ["Se", "8i", 0.2191, 0.2191, 0.3574]], "relaxed_in": "r²SCAN+rVV10", "starting_structure": "a calculated one from the Alexandria database"}, "values": {"mean_charges_e": {"Bi": 1.07, "Cu": 0.41, "Ga": 1.04, "Se": -0.73}, "mean_basin_volumes_Å3": {"Bi": 28.9, "Cu": 15.6, "Ga": 15.0, "Se": 29.7}}, "ground_state": {"method": "r²SCAN+rVV10", "program": "our DFT code", "energy_above_hull_meV_per_atom": 89, "magnetic_order": "none"}, "run_times": {"this_property": ["Our DFT code, r²SCAN+rVV10 single point with Bader charges (8 atoms, 200 k-points): 34 s on 4 vCPUs (AMD EPYC)."]}}